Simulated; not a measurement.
{"formula": "Sc6Rh5Si", "space_group": "Cmmm", "property": "orbital make-up of the electronic states", "method": {"name": "r²SCAN, with Löwdin's projections of the states", "program": "our DFT code", "known_error": "In our tests on 61 crystals, our DFT code and VASP agreed within 0.05 eV on a centre and 1 point on a share nine times in ten, but another choice of orbitals often changes a share by 10 to 60% of itself, and typically moves a centre by 0.1 eV, or by 0.3 for an early metal's d and 0.7 for a metal's p."}, "notes": ["Our DFT code projects the states on free atoms' orbitals, made orthogonal by Löwdin's method, and our own script averages over energy, so counts and shares are approximate.", "A shell's centre is the mean energy of the middle 80% of its filled states, over all its element's atoms, and its marks are the means around their 10% and 90% points. Its count includes its share of the bonds, so a formally empty shell has one too.", "Energies are from the Fermi level, and states are counted down to −12 eV, or −17 for Sc 3d and Si 3p. A shell may have gaps between its marks, so its centre is a mean and needn't be a level. Weight in a distant band can pull a mark far out, and the centre too.", "Densities of states are of both spins, and are converged to about 5%, except beside narrow peaks and in dips. Those at the Fermi level are averaged over about 0.1 eV, so beside a steep edge they take in its tail.", "The rest of the states lies in shells that aren't named, such as most elements' outer s, or in no orbital, as between the atoms. Most metals' empty p shells aren't projected on, so their neighbours' counts and shares take in part of that weight.", "The d shell of Sc is wide enough to take in part of the neighbours' states, so its weight in the filled states and at the Fermi level can be too high."], "values": {"filled_shells": {"Sc 3d": {"electrons_per_atom": 1.8, "centre_eV": -2.64, "lower_mark_eV": -4.3, "upper_mark_eV": -0.6}, "Rh 4d": {"electrons_per_atom": 8.4, "centre_eV": -2.9, "lower_mark_eV": -4.0, "upper_mark_eV": -1.7}, "Si 3p": {"electrons_per_atom": 3.2, "centre_eV": -3.19, "lower_mark_eV": -4.9, "upper_mark_eV": -0.8}}, "states_at_the_fermi_level_per_eV_per_atom": 0.36, "mean_states_per_eV_per_atom_in_ranges_from_the_fermi_level": {"−1.5 to 0 eV": 0.43, "−0.3 to 0 eV": 0.33, "0 to 0.3 eV": 0.49, "0 to 1.5 eV": 0.82}, "shares_at_the_fermi_level_percent": {"Rh 4d": 40, "Sc 3d": 34, "Si 3p": 8, "the rest": 18}, "states_at_the_fermi_level_per_eV_per_atom_of_its_element": {"Sc 3d": 0.24, "Rh 4d": 0.34, "Si 3p": 0.36}}, "structure": {"cell": {"a": 4.536, "b": 13.67, "c": 6.5}, "sites": [["Sc", "4k", 0, 0, 0.2453], ["Sc", "8n", 0, 0.3318, 0.2486], ["Rh", "2b", 0.5, 0, 0], ["Rh", "4i", 0, 0.167, 0], ["Rh", "4j", 0, 0.1654, 0.5], ["Si", "2c", 0.5, 0, 0.5]], "relaxed_in": "r²SCAN", "starting_structure": "a calculated one from the Alexandria database"}, "ground_state": {"method": "r²SCAN", "program": "our DFT code", "energy_above_hull_meV_per_atom": 82, "magnetic_order": "none"}, "notes_on_the_results": {"notes": ["Within 1.5 eV of the Fermi level the density of states, per eV and atom and averaged over about 0.1 eV, is highest (1.26) at the upper end of that range. Within 1.5 eV of the Fermi level it is lowest (0.31) at −0.10 eV."]}, "run_times": {"this_property": ["Our DFT code, r²SCAN single point with density of states (12 atoms, 384 k-points, 2,250-point k-mesh for the density of states): 36 s on 16 vCPUs (AMD EPYC)."]}}